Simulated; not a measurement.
{"formula": "Ba5Te4S", "space_group": "Immm", "property": "orbital make-up of the electronic states", "method": {"name": "r²SCAN+rVV10, with Löwdin's projections of the states", "program": "our DFT code", "known_error": "In our tests on 61 crystals, our DFT code and VASP agreed within 0.05 eV on a centre and 1 point on a share nine times in ten, but another choice of orbitals often changes a share by 10 to 60% of itself, and typically moves a centre by 0.1 eV, or by 0.3 for an early metal's d and 0.7 for a metal's p."}, "notes": ["Our DFT code projects the states on free atoms' orbitals, made orthogonal by Löwdin's method, and our own script averages over energy, so counts and shares are approximate.", "A shell's centre is the mean energy of the middle 80% of its filled states, over all its element's atoms, and its marks are the means around their 10% and 90% points. Its count includes its share of the bonds, so a formally empty shell has one too.", "Energies are from the valence-band top, and states are counted down to −17 eV. A shell may have gaps between its marks, so its centre is a mean and needn't be a level. Weight in a distant band can pull a mark far out, and the centre too.", "The shares of the highest filled and the lowest empty state are means over any states that are degenerate with them. Those within 0.3 eV can differ, since a flatter band nearby can outweigh that state.", "The rest of the states lies in shells that aren't named, such as most elements' outer s, or in no orbital, as between the atoms. Most metals' empty p shells aren't projected on, so their neighbours' counts and shares take in part of that weight.", "The empty d shell of Ba is projected on for the shares, and not for the counts.", "The d shell of Ba is wide enough to take in part of the neighbours' states, so its weight in the filled states can be too high.", "These states are calculated without spin–orbit coupling, which would split Ba 5p and Te 5p.", "The remaining notes are on the crystal's structure and ground state.", "The gap in r²SCAN+rVV10 is typically 20 to 30% too narrow, by our tests.", "With spin–orbit coupling a gap in r²SCAN+rVV10 is usually too narrow, so it needn't be nearer the real one than the gap without."], "values": {"filled_shells": {"Ba 5p": {"electrons_per_atom": 6.0, "centre_eV": -12.5, "lower_mark_eV": -12.8, "upper_mark_eV": -12.0}, "Te 5s": {"electrons_per_atom": 1.9, "centre_eV": -9.3, "lower_mark_eV": -10.5, "upper_mark_eV": -9.1}, "Te 5p": {"electrons_per_atom": 5.4, "centre_eV": -0.99, "lower_mark_eV": -1.8, "upper_mark_eV": -0.4}, "S 3p": {"electrons_per_atom": 5.5, "centre_eV": -1.29, "lower_mark_eV": -1.8, "upper_mark_eV": -0.9}}, "shares_within_0.3_eV_of_the_valence_band_top_percent": {"Te 5p": 86, "Ba 5d": 7, "S 3p": 4, "the rest": 3}, "shares_within_0.3_eV_of_the_conduction_band_bottom_percent": {"Ba 5d": 95, "Te 5p": 2, "the rest": 3}, "shares_of_the_highest_filled_state_percent": {"Te 5p": 92, "S 3p": 5, "Ba 5d": 1, "the rest": 3}, "shares_of_the_lowest_empty_state_percent": {"Ba 5d": 98, "the rest": 2}}, "structure": {"cell": {"a": 4.85, "b": 6.921, "c": 24.427}, "sites": [["Ba", "2a", 0, 0, 0], ["Ba", "4i", 0, 0, 0.2022], ["Ba", "4i", 0, 0, 0.4101], ["Te", "4j", 0.5, 0, 0.0996], ["Te", "4j", 0.5, 0, 0.3049], ["S", "2d", 0.5, 0, 0.5]], "relaxed_in": "r²SCAN+rVV10", "starting_structure": "a calculated one from the Alexandria database"}, "ground_state": {"method": "r²SCAN+rVV10", "program": "our DFT code", "energy_above_hull_meV_per_atom": 30, "magnetic_order": "none"}, "notes_on_the_results": {"notes": ["The highest energy at which Ba 5p holds most of the states is −12.34 eV, and the next band begins 1.50 eV above that."]}, "run_times": {"this_property": ["Our DFT code, r²SCAN+rVV10 single point with density of states, 2 runs (10 atoms, 6×6×6 k-mesh, 12×12×12 k-mesh for the density of states): 58 to 66 s each on 16 vCPUs (AMD EPYC).", "Of these, the runs added for the analysis of the shells (methods run: r²SCAN+rVV10) used 15 vCPU-minutes.", "Of these, the runs added for the analysis of the band edges (methods run: r²SCAN+rVV10) used 18 vCPU-minutes.", "A calculation may also rest on runs that weren't added for it."]}}